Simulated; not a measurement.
{"formula": "Y4PtSe3", "space_group": "I4/mmm", "property": "magnetic moments under pressure", "method": {"name": "r²SCAN, from cells of slightly less and more volume with the shape and atoms relaxed, at 0 K", "program": "dft", "known_error": "In our tests of r²SCAN on three strongly magnetic metals, the net moment's fall with pressure was within 12% of the measured one in two of them, but three times too small in YFe₂, and in 29 crystals whose d ln m/d ln V was 1 or more, another meta-GGA found no magnetic order in half, and typically differed by a factor of two in the rest."}, "notes": ["The values leave out spin–orbit coupling."], "caution": "The crystal's structure or ground state is in some doubt; see the notes after the results.", "values": {"log_moment_slope_with_log_volume": 4.74, "hydrostatic_bulk_modulus_GPa": 74.6}, "structure": {"cell": {"a": 5.803, "c": 11.56}, "sites": [["Y", "4c", 0, 0.5, 0], ["Y", "4e", 0, 0, 0.2405], ["Pt", "2a", 0, 0, 0], ["Se", "2b", 0, 0, 0.5], ["Se", "4d", 0, 0.5, 0.25]], "relaxed_in": "r²SCAN", "starting_structure": "a calculated one, made by putting other elements into a structure from the Materials Project or the Crystallography Open Database and relaxing it with the learned potential PET-OMat"}, "ground_state": {"method": "r²SCAN", "program": "dft", "energy_above_hull_meV_per_atom": 67, "magnetic_order": "ferromagnetic", "kind_of_order_is_decided_in_this_method": false}, "notes_on_the_results": {"notes": ["With 2% less and more volume (steps of 0.02 in ln V), and the shape and atoms relaxed, in the same magnetic order, the pressure changes by +1.57 and −1.41 GPa, which is a bulk modulus of 74.6 GPa. Each 1% of volume changes a by 0.33% and c by 0.34%.", "The integral of the spin density's size, which is 0.19 μB per atom, changes by −11.30% when squeezed and by +7.65% when stretched, so d ln m/d ln V is 4.74. The net moment changes by −0.157 and +0.107 μB per formula unit.", "The remaining notes are on the crystal's structure and ground state.", "The magnetic order is undecided, since the lowest states are too close to rank with confidence. DFT often gives a metal weak moments that the real one lacks, so this one's may not be real."]}, "run_times": {"this_property": ["r²SCAN relaxation in a fixed cell, 5 runs (8 atoms, 432 k-points, spin-polarised): from 21 s (2 steps) to 50 s (3 steps) on 16 vCPUs, summing to 2.8 min."]}}